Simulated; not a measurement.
{"formula": "FeZnSb2", "space_group": "P-3m1", "property": "magnetocrystalline anisotropy and orbital moments", "method": {"name": "r²SCAN with spin–orbit coupling, in the projected form, by second variation, summed by tetrahedra", "program": "dft", "known_error": "On 20 ferromagnetic metals in our tests, given their measured structures and orders, it had the measured easy direction for 16 and the anisotropy constant within a factor of two for 10, but another order can reverse its sign. r²SCAN has no unique form for spins that can tilt. On 60 random magnets with small cells, in the DFT code but with smearing, older PAW data and coarser k-meshes, the spin–orbit part in its multicollinear form, which we trust less, differed from the projected form's by a median of 21%, and had the other sign for 6. In the projected form, second variation came within 10% of self-consistent runs for 56 of the 58 of those that had both."}, "notes": ["The anisotropy is for 0 K, and includes the dipolar energy. We haven't tested the orbital moments against measurements.", "The remaining notes are on the crystal's structure and ground state.", "r²SCAN puts the magnetic metals Cr, Fe and Co too low in energy beside many of their compounds, so one that has been made can seem unstable, most of all where that element is among its competing phases.", "A non-collinear magnetic order, of which none was calculated, may be lower.", "r²SCAN can give a metal moments that are too large, or that the real one lacks, and can choose the wrong order."], "caution": "The crystal's structure or ground state is in some doubt; see the notes after the results.", "values": {"anisotropy_constant_MJ_per_m3": 0.11, "anisotropy_energy_meV_per_magnetic_atom": 0.057, "easy_axis": "a", "hard_axis": "[−0.44 −0.88 1]", "direction_is_clear_of_the_k_point_error": true, "orbital_moments_μB": {"spins along a": {"Fe": 0.093, "Sb": -0.001}, "spins along [0.50 1 0.45]": {"Fe": 0.087, "Sb": 0.006}}}, "structure": {"cell": {"a": 4.291, "c": 5.183}, "sites": [["Fe", "1a", 0, 0, 0], ["Zn", "1b", 0, 0, 0.5], ["Sb", "2d", "1/3", "2/3", 0.2156]], "relaxed_in": "r²SCAN", "starting_structure": "a calculated one from the Materials Project"}, "ground_state": {"method": "r²SCAN", "program": "dft", "energy_above_hull_meV_per_atom": 150, "magnetic_order": "antiferromagnetic"}, "notes_on_the_results": {"notes": ["In the calculated order, spins are opposed in 2/3 of the Fe–Fe pairs at 4.29 Å and in all at 5.18 Å. The real crystal's pattern can be another.", "Spin–orbit coupling is added to the collinear state by second variation. In r²SCAN the spin moments within atomic spheres are Fe ±2.55 μB.", "The easiest direction is a. Spins along [0.50 1 0.45] cost 0.057 meV per magnetic atom more, and along [−0.44 −0.88 1], the hardest, 0.173. The barrier between the first two is K = 0.111 MJ/m³, to within about 0.034 from the k-points and how they are summed. The order has less symmetry than the crystal, and this is for the domain whose spins are reversed by the shortest step along [110] and kept by that along a.", "In meV per magnetic atom, the energy along [0.50 1 0.45] less that along a is made of +0.069 from spin–orbit coupling in second variation with smearing, −0.026 from removing the smearing and +0.014 from the dipolar fields between the atoms (without a sample's shape). Half the change in each element's spin–orbit energy is Fe +0.080, Zn −0.012, Sb −0.007. That splits what two elements cause together equally between them, and would add up to the first part if second order were exact.", "Orbital moments are means over a site's atoms, projected on orthogonalised (Löwdin) atomic orbitals, in second variation, and positive where parallel to the atom's spin.", "The dipolar part is summed over the spin density of the run without spin–orbit coupling. It leaves out each atom's field on itself, taking an atom to be all the points that lie nearest to it. With touching spheres as the atoms, it would be +0.015 meV per magnetic atom, in place of +0.014.", "In its projected form, r²SCAN sees the spin density only along the direction that is being tested, so a tilt of the spins away from that direction has no exchange field.", "The finest k-mesh has 6,480 points. The directions' energies are summed on it by tetrahedra, which have no smearing but converge more slowly with the k-mesh. The density, the spin and orbital moments and the elements' shares have a Gaussian smearing of 0.1 eV. The PAW data and the cutoff, of 561 eV, are the defaults of the DFT code.", "The remaining notes are on the crystal's structure and ground state.", "In its magnetic order, a distortion strains the crystal by up to 0.8%, which is averaged out in the structure that is given."]}, "run_times": {"this_property": ["r²SCAN single point (8 atoms, 240 k-points, spin-polarised): 27 s on 4 vCPUs (Intel Xeon).", "NumPy and SciPy, dipolar sum over the spin density: 4 s on 4 vCPUs (Intel Xeon).", "r²SCAN single point with force-theorem magnetic anisotropy, continued from the converged state, 2 runs (8 atoms, 240 k-points, spin-polarised): 5.5 min (1,920-point k-mesh for the non-self-consistent bands) and 14 min (6,480-point k-mesh for the non-self-consistent bands) on 4 vCPUs (Intel Xeon).", "Together these used 80 vCPU-minutes."]}}